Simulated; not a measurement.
{"formula": "Pd4Pt4Cu", "space_group": "I4/mmm", "property": "Bader charges", "method": {"name": "r²SCAN, with Bader's analysis of the density", "program": "our DFT code", "known_error": "In our tests on over 100 crystals, our DFT code's and VASP's mean charges of an element differed by 0.01 e in the median, and by about 0.3 e at most, in perchlorates, where our DFT code's match a calculation with all the electrons."}, "notes": ["A Bader charge is not an oxidation state: in a salt it's usually smaller, and in an alloy it also counts how the atoms share the space.", "Our own script averages the atoms' charges, and gives any maximum of the density on a bond between two like atoms of a non-metal or metalloid to those atoms.", "Electrons between the atoms, as in an electride, count as an atom's unless the density has a maximum there.", "The values leave out spin–orbit coupling."], "values": {"mean_charges_e": {"Pd": 0.06, "Pt": -0.17, "Cu": 0.44}, "mean_basin_volumes_Å3": {"Pd": 14.3, "Pt": 16.3, "Cu": 10.2}}, "structure": {"cell": {"a": 8.229, "c": 3.919}, "sites": [["Pd", "8i", 0.3288, 0, 0], ["Pt", "8h", 0.3369, 0.3369, 0], ["Cu", "2a", 0, 0, 0]], "relaxed_in": "r²SCAN", "starting_structure": "a calculated one from the Alexandria database"}, "ground_state": {"method": "r²SCAN", "program": "our DFT code", "energy_above_hull_meV_per_atom": 26, "magnetic_order": "none"}, "run_times": {"this_property": ["Our DFT code, r²SCAN single point with Bader charges (9 atoms, 648 k-points): 30 s on 4 vCPUs (AMD EPYC)."]}}